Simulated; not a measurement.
{"formula": "Sr2ScAlO5", "space_group": "Cmc2_1", "property": "band gap", "method": {"name": "HSE06, without phonons or spin–orbit coupling, but for the values that name the coupling", "program": "dft", "known_error": "In our tests on crystals other than halides to which it gave 4 to 6 eV, HSE06 missed 14 measured band gaps by 0.4 eV on average, nearly always too narrow, and 28 edges of absorption by as much, either way."}, "notes": ["HSE06's band edges were sought on its k-mesh, at points where the ground state's bands lie at or near their edges, and where its own levels pointed to a narrower gap. So a place that symmetry doesn't fix is usually taken from those bands, and is only rough.", "Coordinates of k are in the reciprocal axes of the conventional cell."], "values": {"band_gap_eV": 5.62, "gap_type": "indirect", "valence_top_at": "Γ", "conduction_bottom_at": "zone-boundary point k = (0, 1, 0)", "least_direct_gap_eV": 5.71, "least_direct_gap_at": "near k = (0, 0.67, 0)", "band_gap_with_spin_orbit_eV": 5.62}, "structure": {"cell": {"a": 3.256, "b": 14.034, "c": 10.625}, "sites": [["Sr", "4a", 0, 0.1043, 0], ["Sr", "4a", 0, 0.138, 0.3547], ["Sc", "4a", 0, 0.2118, 0.6444], ["Al", "4a", 0, 0.4481, 0.2375], ["O", "4a", 0, 0.0438, 0.6618], ["O", "4a", 0, 0.288, 0.0178], ["O", "4a", 0, 0.3224, 0.2747], ["O", "4a", 0, 0.3506, 0.67], ["O", "4a", 0, 0.497, 0.8839]], "relaxed_in": "r²SCAN", "starting_structure": "a calculated one from the Alexandria database"}, "ground_state": {"method": "r²SCAN", "program": "dft", "energy_above_hull_meV_per_atom": 78, "band_gap_eV": 4.48, "magnetic_order": "none"}, "notes_on_the_results": {"notes": ["Spin–orbit coupling doesn't change the gap in r²SCAN on this structure, and so is taken not to change HSE06's.", "The remaining notes are on the crystal's structure and ground state.", "The crystal lies 78 meV per atom above another structure of this formula, one built by analogy with a form of Sr₂ScGaO₅, in space group Ima2."]}, "run_times": {"this_property": ["HSE06 single point with band energies (18 atoms, 24 k-points, bands at 4 k-points): 17 s on 16 vCPUs (AMD EPYC).", "r²SCAN+SOC single point with band energies (18 atoms, 81 k-points, with a search for the band edges over many further k-points): 49 s on 16 vCPUs (AMD EPYC).", "Together these used 18 vCPU-minutes.", "Of these, the runs added for a study of the band edges with spin–orbit coupling (methods run: r²SCAN+SOC) used 13 vCPU-minutes.", "A calculation may also rest on runs that weren't added for it."]}}